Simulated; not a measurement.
{"formula": "MnO2", "space_group": "I4/m", "property": "relaxed structure and formation energy", "method": {"name": "r²SCAN+U (U = 1.7 eV on Mn)", "program": "dft", "known_error": "On oxides and halides with a U in our tests, it missed measured formation enthalpies by 0.03 eV per atom and volumes by 1% on average. Its competing phases and elements may have used one too. Put on one zero, their energies agreed within 0.13 meV per atom in nine of ten, but about one magnetic run in fifty ended in another state."}, "notes": ["A learned potential took the relaxation's first steps, and DFT finished it. No distortion of lower symmetry was looked for, except any that an order of spins or orbitals brings, so the crystal may be unstable against one.", "The hull is built from a list of measured and predicted phases of these elements, in the same method. Most of those were relaxed by a learned potential and then loosely by DFT, which in a few left the potential's cell as it was.", "The energies of the metals with a U, and of O₂, F₂ and Cl₂, each have a shift that is fitted to measured formation enthalpies.", "A label such as O1 counts that element's sites, in the structure's order.", "The formation energy is relative to Mn's fitted energy and O₂'s fitted energy.", "In our tests on oxides, the gap in r²SCAN with a U missed measured ones by 0.5 eV on average, and was about as often too wide as too narrow.", "r²SCAN+U can choose the wrong magnetic order, or give one to a crystal that really has none."], "structure": {"cell": {"a": 9.717, "c": 2.863}, "sites": [["Mn", "8h", 0.1513, 0.3323, 0], ["O", "8h", 0.0426, 0.6624, 0], ["O", "8h", 0.2966, 0.6555, 0]], "relaxed_in": "r²SCAN+U (U = 1.7 eV on Mn)", "before_relaxation": {"source": "a calculated one from the Materials Project", "space_group": "I4/m", "cell": {"a": 9.717, "c": 2.855}, "sites": [["Mn", "8h", 0.1517, 0.3322, 0], ["O", "8h", 0.0424, 0.664, 0], ["O", "8h", 0.2969, 0.6554, 0]]}}, "values": {"formation_energy_eV_per_atom": -1.828, "energy_above_hull_meV_per_atom": 8, "band_gap_eV": 1.87, "gap_is_direct": false, "least_direct_gap_eV": 1.99, "density_g_per_cm3": 4.27, "volume_Å3_per_atom": 11.26, "magnetic_order": "antiferromagnetic", "kind_of_order_is_decided_in_this_method": true, "net_moment_μB_per_formula_unit": 0.0, "dimensions_of_bonding": 3, "is_polar": false, "nearest_neighbours_Å": {"Mn–O": 1.88}, "neighbours": {"Mn": "6 O (3 at 1.88, 2 at 1.90 and 1 at 1.91 Å) [MnO₆ octahedron, angles 81 to 99°]", "O1": "3 Mn at 1.88 Å", "O2": "3 Mn (2 at 1.90 and 1 at 1.91 Å)"}, "shortest_distances_of_other_pairs_Å": {"Mn–Mn": 2.86}, "lowest_mixture_of_other_formulas": [{"formula": "Mn7O13", "space_group": "P-1", "share_of_atoms": 0.952, "formation_energy_eV_per_atom": -1.853, "structure_is_by_analogy": true}, {"formula": "O2", "share_of_atoms": 0.048}], "energy_above_that_mixture_meV_per_atom": -63}, "measured": ["Measured: band gap 1.3 eV (α).", "Measured on MnO2 (P42/mnm): band gap 0.26 eV (powder).", "Measured on MnO2 (β, P42/mnm): band gap 0.26 eV.", "Measured: density 4.21 g/cm³ (α).", "Measured: density 4230 kg/m³ (cryptomelane, α).", "Measured on MnO2 (phase not stated): formation enthalpy -519.7 kJ/mol (298 K).", "Measured on MnO2 (TiO2 type): formation enthalpy -520 kJ/mol, or -1.8 eV/atom.", "Measured on MnO2 (phase not stated): formation enthalpy -520.1 kJ/mol (298 K).", "Measured: volume 11.43 Å³/atom (diffraction)."], "notes_on_the_results": {"notes": ["Through its 6 O, Mn shares edges with 4 Mn, and corners with 4 Mn (Mn–O–Mn 130°).", "The crystal lies 8 meV per atom above another structure of this formula, a measured one (COD 1514234) in space group P4_2/mnm. That structure has a formation energy of −1.836 eV per atom and 9.3 Å³ per atom, and is listed with 6 atoms in its primitive cell. On its own mesh of k-points, that structure's gap is 0.7 eV in r²SCAN+U (a full calculation may find another magnetic order, and a gap that differs by about 1 eV).", "Occupations of the d shells' natural orbitals, out of 1 for each spin, with U = 1.7 eV on Mn: Mn, majority 0.99 × 3, 0.49, 0.48 and minority 0.33, 0.32, 0.14, 0.13, 0.10.", "The band gap is indirect, from the zone-boundary point k = (1, 0, 0) to the zone-boundary point k = (0.5, 0.5, 0). The least direct gap lies at a point near k = (0.7, 0.3, 0). Here k is in the reciprocal axes of the conventional cell."]}, "run_times": {"relaxation_and_ground_state": ["r²SCAN+U single point, 12 runs: from 8 s (12 atoms, 81 k-points, light settings) to 31 s (12 atoms, 81 k-points, spin-polarised) on 4 vCPUs, summing to 3.1 min.", "r²SCAN+U single point, 4 runs (spin-polarised): from 8 s to 11 s (both of those: 24 atoms, 48 k-points, light settings) on 16 vCPUs (AMD EPYC), summing to 39 s.", "r²SCAN+U relaxation (12 atoms, 81 k-points, spin-polarised, 5 steps): 7 s on 4 vCPUs (AMD EPYC 9R45).", "r²SCAN+U relaxation (12 atoms, 81 k-points, spin-polarised, 6 steps): 7 s on 16 vCPUs (AMD EPYC).", "r²SCAN+U single point with band energies, 2 runs (12 atoms, 324 k-points, spin-polarised): 12 s (bands at 91 k-points) and 17 s (bands at 145 k-points) on 16 vCPUs (AMD EPYC).", "Together these used 33 vCPU-minutes."]}}